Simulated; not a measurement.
{"formula": "C12H20Ge2O2", "space_group": "P2_1/c", "property": "effective masses", "method": {"name": "r²SCAN+rVV10 without spin–orbit coupling or phonons, as the bare bands' conductivity masses, averaged over each edge's carriers at 300 K", "program": "The DFT code and BoltzTraP2 26.3.1", "known_error": "We have no test on crystals of molecules or on bands as narrow as its electrons', whose masses depend strongly on the functional, and whose real carriers often hop as small polarons."}, "notes": ["A carrier's mass is the harmonic mean over directions.", "The distance to the next band is the least at one k-point, among the states within 0.1 eV of the edge.", "A density-of-states mass gives the effective density of states at 300 K, and can lie under the conductivity mass where a band isn't parabolic.", "Values are capped at 50 mₑ. A heavier mass is only rough, and the interpolation's noise can make it far too light.", "Coordinates of k are in the reciprocal axes of the conventional cell."], "caution": "Some of these results are doubtful; see the notes after them.", "values": {"electron_mass_mₑ": 15, "electron_masses_by_direction_mₑ": {"at 14° from the normal to the bc plane": 8.5, "along b": 19, "at 14° from c": 34}, "electron_density_of_states_mass_mₑ": 9.1, "effective_density_of_conduction_states_at_300_K_per_cm3": 6.9e+20, "conduction_bottom_at": "Γ", "distance_to_the_next_conduction_band_eV": 0.0, "hole_mass_mₑ": 2.6, "hole_masses_by_direction_mₑ": {"along a": 0.89, "along b": "over 50", "normal to the ab plane": "over 50"}, "hole_density_of_states_mass_mₑ": 7.4, "effective_density_of_valence_states_at_300_K_per_cm3": 5e+20, "valence_top_at": "zone-boundary point k = (0.5, 0, 0)", "distance_to_the_next_valence_band_eV": 0.0}, "structure": {"cell": {"a": 6.681, "b": 10.928, "c": 11.616, "beta": 121.83}, "sites": [["Ge", "4e", 0.1787, 0.2185, 0.2466], ["H", "4e", -0.0187, 0.7271, 0.605], ["H", "4e", 0.032, 0.0955, 0.5914], ["H", "4e", 0.1066, 0.6347, 0.1912], ["H", "4e", 0.2136, 0.7247, 0.7773], ["H", "4e", 0.2776, 0.5647, 0.4276], ["H", "4e", 0.2877, 0.0586, 0.7504], ["H", "4e", 0.3151, 0.1409, 0.6278], ["H", "4e", 0.479, 0.0726, 0.4246], ["H", "4e", 0.38, 0.6823, 0.1214], ["H", "4e", 0.521, 0.2242, 0.4887], ["C", "4e", 0.0659, 0.0925, 0.105], ["C", "4e", 0.0554, 0.7267, 0.2022], ["C", "4e", 0.1489, 0.5408, 0.4542], ["C", "4e", 0.2056, 0.1277, 0.6708], ["C", "4e", 0.2253, 0.0545, 0.0591], ["C", "4e", 0.4826, 0.1689, 0.4012], ["O", "4e", 0.4183, 0.1043, 0.106]], "relaxed_in": "r²SCAN+rVV10", "starting_structure": "a measured one from the Crystallography Open Database"}, "ground_state": {"method": "r²SCAN+rVV10", "program": "dft", "energy_above_hull_meV_per_atom": 193, "magnetic_order": "none"}, "notes_on_the_results": {"notes": ["Holes, whose edge lies at the zone-boundary point k = (0.5, 0, 0): 0.89 mₑ along a, 110 along b and 140 normal to the ab plane, with a harmonic mean of 2.62. Their density-of-states mass, with all bands and valleys, is 7.40 mₑ. At the edge's own wavevector, the next band lies 0.03 eV lower. Among the states within 0.1 eV of the edge, that vertical distance falls to zero.", "The gap of these bands, 1.44 eV, is well under HSE06's with spin–orbit coupling, 2.64, so their edges may be other states than the real ones, or have other shapes.", "The remaining notes are on the crystal's structure and ground state.", "In our tests on crystals of molecules, so narrow a gap in r²SCAN+rVV10 was typically 25 to 40% narrower than HSE06's, which may itself be too narrow."]}, "run_times": {"this_property": ["r²SCAN+rVV10 single point with band energies, 5 runs (72 atoms, 16 k-points): from 29 s (bands at 28 k-points) to 69 s (bands at 183 k-points) on 16 vCPUs, summing to 4.3 min.", "BoltzTraP2, band interpolation and Boltzmann transport (72 atoms, 4 bands, 423 irreducible k-points): 4 s on 4 vCPUs (AMD EPYC).", "Together these used 69 vCPU-minutes."]}}